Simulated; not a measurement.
{"formula": "KPaN2", "space_group": "R-3m", "property": "orbital make-up of the electronic states", "method": {"name": "r²SCAN, with Löwdin's projections of the states", "program": "our DFT code", "known_error": "In our tests on 61 crystals, our DFT code and VASP agreed within 0.05 eV on a centre and 1 point on a share nine times in ten, but another choice of orbitals often changes a share by 10 to 60% of itself, and typically moves a centre by 0.1 eV, or by 0.3 for an early metal's d and 0.7 for a metal's p."}, "notes": ["Our DFT code projects the states on free atoms' orbitals, made orthogonal by Löwdin's method, and our own script averages over energy, so counts and shares are approximate.", "A shell's centre is the mean energy of the middle 80% of its filled states, over all its element's atoms, and its marks are the means around their 10% and 90% points. Its count includes its share of the bonds, so a formally empty shell has one too.", "What a shell has below the lowest energy that is counted, as in the 2s bands of N, O and F, is left out, so its count can be short.", "Energies are from the valence-band top, and states are counted down to −12 eV, or −17 for K 3p. A shell may have gaps between its marks, so its centre is a mean and needn't be a level. Weight in a distant band can pull a mark far out, and the centre too.", "In reality the 5f states of Pa are much changed by spin–orbit coupling and by correlation, which are left out, so their figures are only a rough guide.", "The shares of the highest filled and the lowest empty state are means over any states that are degenerate with them. Those within 0.3 eV can differ, since a flatter band nearby can outweigh that state.", "The rest of the states lies in shells that aren't named, such as most elements' outer s, or in no orbital, as between the atoms. Most metals' empty p shells aren't projected on, so their neighbours' counts and shares take in part of that weight.", "The d shell of Pa is wide enough to take in part of the neighbours' states, so its weight in the filled states can be too high.", "The remaining notes are on the crystal's structure and ground state.", "Few compounds of Pa have been made, so a missing competing phase is likelier than usual.", "The gap in r²SCAN is typically 20 to 30% too narrow, by our tests.", "With spin–orbit coupling a gap in r²SCAN is usually too narrow, so it needn't be nearer the real one than the gap without."], "structure": {"cell": {"a": 3.598, "c": 19.159}, "sites": [["K", "3a", 0, 0, 0], ["Pa", "3b", 0, 0, 0.5], ["N", "6c", 0, 0, 0.2204]], "relaxed_in": "r²SCAN", "starting_structure": "a calculated one from the Alexandria database"}, "values": {"filled_shells": {"K 3p": {"electrons_per_atom": 6.0, "centre_eV": -13.96, "lower_mark_eV": -14.3, "upper_mark_eV": -13.7}, "Pa 6d": {"electrons_per_atom": 2.0, "centre_eV": -2.25, "lower_mark_eV": -6.1, "upper_mark_eV": -0.8}, "Pa 5f": {"electrons_per_atom": 1.6, "centre_eV": -1.05, "lower_mark_eV": -4.0, "upper_mark_eV": -0.3}, "N 2p": {"electrons_per_atom": 3.9, "centre_eV": -1.51, "lower_mark_eV": -2.9, "upper_mark_eV": -0.4}}, "shares_within_0.3_eV_of_the_valence_band_top_percent": {"N 2p": 69, "Pa 5f": 18, "Pa 6d": 3, "the rest": 9}, "shares_within_0.3_eV_of_the_conduction_band_bottom_percent": {"Pa 5f": 81, "Pa 6d": 4, "N 2p": 1, "the rest": 13}, "shares_of_the_highest_filled_state_percent": {"N 2p": 75, "Pa 5f": 13, "the rest": 12}, "shares_of_the_lowest_empty_state_percent": {"Pa 5f": 85, "the rest": 15}}, "ground_state": {"method": "r²SCAN", "program": "our DFT code", "energy_above_hull_meV_per_atom": 0, "magnetic_order": "none"}, "notes_on_the_results": {"notes": ["The highest energy at which K 3p holds most of the states is −13.71 eV, and the next band begins 0.35 eV above that."]}, "run_times": {"this_property": ["Our DFT code, r²SCAN single point with density of states (4 atoms, 8×8×8 k-mesh, 18×18×18 k-mesh for the density of states): 34 s on 4 vCPUs (Intel Xeon)."]}}